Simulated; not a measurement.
{"formula": "CdZnS2", "space_group": "Pna2_1", "property": "lattice thermal conductivity", "of": {"temperature_K": 600}, "method": {"name": "the phonons' Boltzmann equation with three-phonon, four-phonon and isotope scattering, and wave-like tunnelling between branches, on forces from r²SCAN", "program": "The DFT code, phono3py 4.13 and FourPhonon 1.3, with our own scripts for the force constants", "known_error": "In our tests near 300 K, some in PBEsol, crystals that were too anharmonic for this method or had imaginary modes came out at 0.3 to 4 times the measured value."}, "notes": ["Cd and Zn are ordered here on sites with like surroundings, over which a real sample may mix them at random. The conductivity is the ordered model's. Scattering by disorder is left out, so the disordered alloy's may be several times lower, above all where it mixes unlike masses.", "An element's sites are numbered in the order in which the structure lists them.", "Wavevectors q are in the reciprocal axes of the conventional cell.", "The remaining notes are on the crystal's structure and ground state.", "The gap in r²SCAN is typically 20 to 30% too narrow, by our tests."], "caution": "Some of these results are doubtful; see the notes after them.", "values": {"conductivity_W_per_m_K": null}, "structure": {"cell": {"a": 6.866, "b": 7.988, "c": 6.5}, "sites": [["Cd", "4a", 0.0876, 0.1235, 0], ["Zn", "4a", 0.0781, 0.6261, -0.0003], ["S", "4a", 0.0678, 0.6115, 0.6402], ["S", "4a", 0.097, 0.1386, 0.6083]], "relaxed_in": "r²SCAN", "starting_structure": "a calculated one from the Alexandria database"}, "ground_state": {"method": "r²SCAN", "program": "dft", "energy_above_hull_meV_per_atom": 6, "magnetic_order": "none"}, "notes_on_the_results": {"notes": ["The conductivity isn't settled, since in displacements as large as thermal motion's at 600 K the cubic forces are 31.1% of the harmonic ones, and we trust force constants of the lattice at rest only up to 30%. Its phonons' widths are on average 2.7% of their frequencies. The fitted force constants give no imaginary phonon.", "The solution itself came to 3.97 W/(m K), as a mean over directions. That and the figures below may be far off, and count as no values. In our tests, crystals that were too anharmonic mostly came out at 0.4 to 0.9 times their measured conductivities, but CuI at 4 times. The force constants were fitted to the forces in 86 randomly displaced supercells, with Born charges found by perturbation theory with r²SCAN.", "By direction, the solution came to 3.73 W/(m K) along a, 4.10 along b and 4.08 along c.", "The heat capacity is 1.82 MJ/(m³ K). In displacements as large as classical thermal motion's, the cubic forces are 31% of the harmonic ones. The strongest bonds set that figure, which says little of a loosely held atom. Over all the modes, most of which carry little heat, the phonons' widths are on average 2.7% of their frequencies. Four-phonon collisions make 29% of the scattering of those that carry the heat.", "Half of the heat is carried by phonons below 37 cm⁻¹, and nine tenths below 84, in a spectrum that reaches 331 and whose widest gap runs from 174 to 244. Half is carried by free paths of over 89 nm, in modes that hold 0.48% of the heat capacity. Half is carried by phonons that are faster than 2.1 km/s, and half by those that live longer than 38 ps. These medians follow whichever modes still carry the heat, so more scattering can raise them.", "By frequency, 59% of the heat is carried below 40 cm⁻¹, and from there, in steps of 20 cm⁻¹, the shares are 25, 7, 1, 3 and 3%, with 2% above 140. By branch, counted from the lowest at each wavevector, the first 6 carry 28, 26, 25, 2, 1 and 2%, and the other 42 together 16%.", "These are the 8 modes with the largest shares of the heat on this mesh of 441 wavevectors, each with its number of equivalent wavevectors, its frequency, speed and lifetime, and their joint share: branch 3 at q = (0, 1/7, 0), ×2, 28 cm⁻¹, 4.6 km/s, 80 ps, 4.1%; branch 3 at q = (0, 1/7, 1/9), ×4, 38 cm⁻¹, 4.5 km/s, 49 ps, 4.1%; branch 3 at q = (1/7, 0, 1/9), ×4, 41 cm⁻¹, 4.3 km/s, 39 ps, 3.3%; branch 3 at q = (0, 0, 1/9), ×2, 31 cm⁻¹, 5.2 km/s, 48 ps, 2.9%; branch 3 at q = (1/7, 0, 0), ×2, 32 cm⁻¹, 4.5 km/s, 50 ps, 2.9%; branch 3 at q = (1/7, 1/7, 0), ×4, 42 cm⁻¹, 4.2 km/s, 33 ps, 2.7%; branch 2 at q = (1/7, 1/7, 1/9), ×8, 25 cm⁻¹, 2.4 km/s, 52 ps, 2.4%; branch 3 at q = (1/7, 1/7, 1/9), ×8, 49 cm⁻¹, 3.9 km/s, 19 ps, 2.3%. The modes nearest Γ also stand for the longer waves that the mesh misses, so their shares, and those of the lowest frequencies, depend on the mesh. The four-phonon rates are sampled at random, so the lifetime and share of a mode that is scattered mostly that way can be far off.", "It would be 49% higher without four-phonon scattering, 1% higher with one isotope of each element, and the same by relaxation times, which treat every collision as resisting the flow. Tunnelling between modes gives 4% of it, or 0.15 W/(m K), which is left out of the shares of the heat above. Our own correction for the longest sound waves, which phono3py's mesh samples poorly, gives 16% of the conductivity. In grains of 100 nm, whose walls scatter every phonon, it is 2.18 W/(m K), or 55% as much. That includes 0.15 W/(m K) of tunnelling, which was calculated again with the walls' scattering added to the modes' widths. Of the heat in those grains, tunnelling aside, half is carried below 44 cm⁻¹ and nine tenths below 119, and the lowest three branches carry 63%. With tunnelling, the conductivity within such a grain is 2.07 W/(m K) along a, 2.24 along b and 2.25 along c. Tunnelling isn't calculated again for the mean values without four-phonon scattering and with one isotope of each element, but is held at 0.15 W/(m K).", "By the fitted force constants, the lowest optical mode at Γ is 51 cm⁻¹, moving the atoms mostly along a, with 74% of its kinetic energy on Cd and 17% on S (12% on S1); and the lowest mode of the waves that double the cell, at q = (1/2, 0, 0), is 41 cm⁻¹, moving the atoms mostly along b, with 62% of its kinetic energy on Cd, 20% on S (11% on S2) and 17% on Zn. A mode can be low because its atoms are heavy, so these shares needn't show which atom is held most loosely.", "A separate calculation of its harmonic spectrum, by frozen waves, found no imaginary mode at its own wavevectors."]}, "run_times": {"this_property": ["Drawing of randomly displaced supercells: 2 s on 4 vCPUs (AMD EPYC).", "r²SCAN single point, 90 runs: from 9 s (64 atoms, 4 k-points) to 38 s (80 atoms, 12 k-points) on 16 vCPUs (AMD EPYC), summing to 25 min.", "r²SCAN DFPT permittivity and Born charges with their ground state (16 atoms, 48 k-points, 150-point k-mesh for the density and further k-points of its own for the field's response): 89 s on 16 vCPUs (AMD EPYC).", "phono3py and FourPhonon, phonon Boltzmann transport with three-phonon scattering and randomly sampled four-phonon processes, after a fit of force constants to given forces (16 atoms, 441 three-phonon q-points): 3.5 min on 16 vCPUs (AMD EPYC).", "Together these used 8.1 vCPU-hours."]}}